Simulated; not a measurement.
{"formula": "BaCu2F8", "space_group": "C2", "property": "surface energy and band edges", "of": {"face": "(3 1 -1)", "terminations": ["F, with F at 0.55 Å, F at 0.67 Å and Ba at 1.26 Å beneath it as cut", "F, with F at 0.55 Å, F at 0.71 Å and F at 1.31 Å beneath it as cut"]}, "method": {"name": "r²SCAN on a slab", "program": "dft"}, "notes": ["The cut parts a slightly buckled plane of atoms, and a face that ends in the whole plane can have very different values.", "The cut breaks 9.4 Ba–F (2.69 to 3.13 Å) and 3.7 Cu–F (2.28 to 2.29 Å) bonds per nm², for the two new faces together.", "The slab's two sides differ, so its energy and stress are their means, and any pair of numbers is in the order of the terminations.", "The slab is bare and stoichiometric. A learned potential (PET-OMat) chose its cut.", "The remaining notes are on the crystal's structure and ground state.", "In our tests on oxides and fluorides of Cu or Ag that is beyond divalent, the gap in r²SCAN was typically 45 to 65% narrower than HSE06's, which may itself be too wide."], "caution": "Some of these results are doubtful; see the notes after them.", "structure": {"cell": {"a": 12.422, "b": 5.166, "c": 5.544, "beta": 112.14}, "sites": [["Ba", "2a", 0, 0, 0], ["Cu", "4c", 0.2479, 0.0694, 0.7447], ["F", "4c", 0.1072, 0.1801, 0.6924], ["F", "4c", 0.1096, 0.4564, 0.1944], ["F", "4c", 0.1922, 0.9054, 0.4419], ["F", "4c", 0.1947, 0.7482, 0.9613]], "relaxed_in": "r²SCAN", "starting_structure": "a calculated one from the Alexandria database", "slab": {"atoms": 66, "thickness_A": 18.5, "surface_cell": {"a": 7.07, "b": 7.58, "gamma": 94.7}}}, "values": {"mean_surface_energy_J_per_m2": null, "ionisation_energy_eV": null, "electron_affinity_eV": null}, "ground_state": {"method": "r²SCAN", "program": "dft", "energy_above_hull_meV_per_atom": 64, "magnetic_order": "none"}, "notes_on_the_results": {"notes": ["As cut, the slab has an electric field inside, from a polar cut or from charge that passes between its sides, and it wasn't relaxed. Another termination of this face needn't have one. Such a field tilts a slab's levels, and makes its energy depend on its thickness. So its figures are unreliable, and none is given as a value."], "on_the_method": {"known_error": "None applies, since it gives no value."}}, "run_times": {"this_property": ["The learned potential PET-OMat, first guess at the structure, which DFT may not use (11 atoms): 8 s on 4 vCPUs (Intel Xeon).", "The learned potential PET-OMat, screening and relaxations of candidate slabs, 4 runs (at most 128 atoms): from 60 s (1 face) to 6.2 min (14 faces) on 16 vCPUs, summing to 11 min.", "r²SCAN relaxation in a fixed cell, 4 runs (16 k-points, cell with vacuum): from 14 s (33 atoms, 6 steps) to 52 s (44 atoms, 5 steps) on 16 vCPUs, summing to 1.9 min.", "r²SCAN single point, 6 runs (cell with vacuum): from 9 s (33 atoms, 16 k-points) to 54 s (66 atoms, 9 k-points) on 16 vCPUs, summing to 2.5 min.", "r²SCAN single point, 6 runs: from 12 s (11 atoms, 72 k-points) to 32 s (33 atoms, 9 k-points, cell with vacuum) on 4 vCPUs (Intel Xeon), summing to 2.1 min.", "r²SCAN single point with band energies, 2 runs (16 k-points, bands at 26 k-points, cell with vacuum): 31 s (44 atoms) and 45 s (55 atoms) on 16 vCPUs (AMD EPYC).", "r²SCAN single point with band energies, 2 runs (11 atoms, bands at 1 k-point): 11 s (48 k-points) and 16 s (100 k-points) on 4 vCPUs (Intel Xeon).", "HSE06 single point with band energies (11 atoms, 100 k-points, bands at 4 k-points): 24 s on 16 vCPUs (AMD EPYC).", "HSE06 single point, 2 runs (33 atoms, 9 k-points, cell with vacuum): 62 s to 2.3 min each on 16 vCPUs (Intel Xeon).", "Together these used 5.6 vCPU-hours.", "These runs were for 4 cuts of its faces together."]}}